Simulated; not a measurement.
{"formula": "GaTaOBr4", "space_group": "C2", "property": "effective masses", "method": {"name": "r²SCAN+rVV10 without spin–orbit coupling or phonons, as the bare bands' conductivity masses, averaged over each edge's carriers at 300 K", "program": "The DFT code and BoltzTraP2 26.3.1", "known_error": "In our tests against HSE06 with spin–orbit coupling, r²SCAN's mean masses were 8% off for the electrons of 12 semiconductors and 13% off for the holes of nine, which were mostly too light."}, "notes": ["The layers lie in the bc plane.", "A carrier's mass is the harmonic mean over directions.", "The distance to the next band is the least at one k-point, among the states within 0.1 eV of the edge.", "Spin–orbit coupling on its heavy atoms can change the masses markedly.", "Values are capped at 50 mₑ. A heavier mass is only rough, and the interpolation's noise can make it far too light.", "Coordinates of k are in the reciprocal axes of the conventional cell.", "The remaining notes are on the crystal's structure and ground state.", "The gap of a halide in r²SCAN+rVV10 is typically 25 to 35% too narrow, by our tests."], "structure": {"cell": {"a": 13.193, "b": 3.861, "c": 7.404, "beta": 106.71}, "sites": [["Ga", "2a", 0, 0, 0], ["Ta", "2b", 0, 0.5488, 0.5], ["O", "2b", 0, 0.0696, 0.5], ["Br", "4c", 0.1399, 0.577, 0.3251], ["Br", "4c", 0.1428, 0.5784, 0.8157]], "relaxed_in": "r²SCAN+rVV10", "starting_structure": "a calculated one from the Alexandria database"}, "values": {"electron_mass_mₑ": 0.93, "electron_masses_by_direction_mₑ": {"along c": 0.39, "along b": 1.5, "normal to the bc plane": "over 50"}, "electron_mass_within_layers_mₑ": 0.63, "electron_density_of_states_mass_mₑ": 2.8, "effective_density_of_conduction_states_at_300_K_per_cm3": 1.2e+20, "conduction_bottom_at": "near k = (0, 0.52, 0)", "distance_to_the_next_conduction_band_eV": 2.18, "hole_mass_mₑ": 0.82, "hole_masses_by_direction_mₑ": {"at 6° from c": 0.37, "at 6° from the normal to the bc plane": 1.6, "along b": 2.9}, "hole_mass_within_layers_mₑ": 0.67, "hole_density_of_states_mass_mₑ": 1.0, "effective_density_of_valence_states_at_300_K_per_cm3": 2.6e+19, "valence_top_at": "zone-boundary point k = (0, 0, 0.5)", "distance_to_the_next_valence_band_eV": 0.9}, "ground_state": {"method": "r²SCAN+rVV10", "program": "dft", "energy_above_hull_meV_per_atom": 58, "magnetic_order": "none"}, "notes_on_the_results": {"notes": ["Electrons, whose edge lies at a point near k = (0, 0.52, 0): 0.39 mₑ along c, 1.54 along b and 54 normal to the bc plane, with a harmonic mean of 0.93. Within the layers the mass runs from 0.39 mₑ along c to 1.54 along b, with a harmonic mean of 0.63. Their density-of-states mass, with all bands and valleys, is 2.82 mₑ. At the edge's own wavevector, the next band lies 2.54 eV higher. Among the states within 0.1 eV of the edge, that vertical distance falls to about 2.18 eV."]}, "run_times": {"this_property": ["r²SCAN+rVV10 single point with band energies, 2 runs (7 atoms, 60 k-points): 12 s (bands at 1 k-point) and 24 s (bands at 86 k-points) on 4 vCPUs (Intel Xeon).", "r²SCAN+rVV10 single point with band energies, 4 runs (7 atoms, 60 k-points): from 6 s (bands at 259 k-points) to 12 s (bands at 320 k-points) on 16 vCPUs (Intel Xeon), summing to 39 s.", "BoltzTraP2, band interpolation and Boltzmann transport (7 atoms, 2 bands, 603 irreducible k-points): 7 s on 4 vCPUs (AMD EPYC).", "Together these used 13 vCPU-minutes."]}}